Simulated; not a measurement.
{"series": "Selective deposition: TaCl₅ [tantalum pentachloride], after aniline, on two surfaces. The first is each member in turn, and the second is amorphous SiO₂ with 4.1 OH per nm²", "what_changes": "the first surface", "about": "These values are gathered from the members' own records, and the series may have further members that aren't given here. A pair of members is compared in the methods that have both. The methods disagree on it if two put it in opposite orders, each by more than any stated margin, and it's otherwise too close to tell if one is within that margin. Signs are counted likewise. A percentage is null where the mean size is within the margin. Agreement between methods doesn't show that they're right.", "quantities": [{"quantity": "the inhibitor's binding energy on the first clean surface less that on the second, in eV, which is negative where the first binds it more strongly", "methods_and_checks": ["Plane-wave PAW DFT, on periodic slabs. Learned potentials quenched any glass and proposed the poses and paths, and r²SCAN+rVV10 refined the lowest, so it gives the structures, bond lengths and charges. The other functionals' energies are single points on those structures, with hybrids only where the slab has a gap. A lower pose or path may exist, and only a few sorts of first reaction were searched. This method's transition states missed our check against measurements: r²SCAN+rVV10 put 18 of 19, mostly of small molecules on silicon and metals, lower against the gas than experiments do, and was off by 0.38 eV on average (76% of their mean size, or 3.7 decades in a rate at 250 °C), and rev-vdW-DF2 by 0.30 eV (59%). A second check judged r²SCAN+rVV10's mean errors by pass marks that we fixed beforehand. Its measurements are mostly of small molecules, and its desorptions mostly of weakly bound ones, near 200 K. The 55 free-energy barriers to desorption from metals were 22% off, mostly too high, which passes, but is no better than guessing one value for all (rev-vdW-DF2 was 30% off, mostly too low, and misses). Without Au and Ag r²SCAN+rVV10's error is 32%, which would miss. The 31 on bare oxides and graphite were 18% off, which passes (rev-vdW-DF2 was 29% off, and misses). The 20 prefactors of desorption were 1.5 decades off, mostly too high, which only just passes, but is no better than guessing one value for all. The 16 free-energy barriers to a first reaction on metals were 26% off, mostly too low, which misses (rev-vdW-DF2 was 26% off, mostly too low, and misses). The 14 free-energy barriers to a layer's decomposition on metals were 51% off, mostly too high, which misses, and is no better than guessing one value for all (rev-vdW-DF2 was 50% off, and misses). The worst was four times too high, in a perfect layer that left its fragments no free site, and 3 more layers gave no value. The 10 chances that a precursor reacts at a collision were 4.2 decades off, too high in 8, which misses, and is no better than guessing one value for all (rev-vdW-DF2 was 4.0 decades off, too high in 8, and misses). About half of those references are our estimates from the dose that saturates a face, whereas the calculation is for its best site. The 12 chances that H₂ or CH₄ reacts at a collision with a metal were 1.6 decades off, too high in 12, which passes (rev-vdW-DF2 was 1.0 decades off, too high in 10, and passes). The 43 full layers' densities were 27% off, which misses. On metals the outcome was right for 42 of 43 molecules that react on heating, and 18 of 27 that leave whole, which misses. Another 5 of its slowest cases hadn't ended. No rate was checked for a precursor of Mo, Ru or Hf, on a native oxide, or for any precursor on a layer. These are calculated steps on ideal slabs, and no forecast of whether or where a film grows, even where the methods agree. A rule that we built on such steps called 22 of 50 published cases of selective deposition rightly (44%), where always saying “no selectivity” gets 25."], "members": [{"member": "bare Mo(110)", "r²SCAN+rVV10": -2.34, "rev-vdW-DF2": -2.13, "optB88-vdW": -1.64}, {"member": "bare Ru(0001)", "r²SCAN+rVV10": -2.34, "rev-vdW-DF2": -2.0, "optB88-vdW": -1.44}, {"member": "bare W(110)", "r²SCAN+rVV10": -2.55, "rev-vdW-DF2": -2.17, "optB88-vdW": -1.6}]}]}